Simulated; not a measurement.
{"formula": "Sr3Ga4O9", "space_group": "P-1", "property": "point defect", "of": {"defect": "interstitial O"}, "method": {"name": "r²SCAN supercell at one k-point, searched from several starting structures in PBEsol, relaxed in VASP, given its energies by single points in our DFT code, corrected for its size, and set against HSE06's band edges", "program": "VASP 6.6.1 for the supercells' structures, with our DFT code for their energies, our DFT code for the band edges and the permittivity, and pydefect 0.10.1 for the correction", "known_error": "This sort of defect wasn't checked systematically, but donors' levels deeper than 0.1 eV were 0.4 eV from measured ones on average, and anion vacancies' 0.6 eV; formation energies were 0.5 eV off for Schottky and Frenkel pairs, nearly all in halides, and a like calculation of neutral oxygen vacancies was 0.8 eV off. All those tests but the oxygen vacancies' had VASP's energies for the supercells, and not our DFT code's. The cells weren't relaxed again in our DFT code, which would usually change the energies only slightly. A capture's relaxation and emission peak are more sensitive to that."}, "notes": ["Charges from +2 to −2 were calculated, in a supercell of 96 atoms whose images lie 11.8 Å apart. There, at one mean-value k-point, away from Γ, VASP relaxed 86 defect structures with PBEsol, and then, with r²SCAN, the best at each charge that the defect held. A relaxation stops, often at its first step in the second functional, once it is predicted to gain under 4 meV more in the first or 8 meV in the second, and that gain is counted. One that runs out of steps may have up to 50 meV left. The size correction (after Kumagai and Oba) uses a static permittivity of 8.3 to 10.1 by axis.", "The remaining notes are on the crystal's structure and ground state.", "The gap in r²SCAN is typically 20 to 30% too narrow, by our tests."], "caution": "Some of these results are doubtful; see the notes after them.", "values": {"host_band_gap_eV": 4.64, "stable_charges": [1, 0, -2], "further_charges_may_be_stable": true, "transition_levels": [{"charges": "+1/0", "above_valence_band_eV": 1.18, "below_conduction_band_eV": 3.46}, {"charges": "0/-2", "above_valence_band_eV": 2.67, "below_conduction_band_eV": 1.97}], "formation_energy_with_fermi_level_at_valence_band_top_eV": {"+2": 0.55, "+1": 0.53, "0": 1.71, "-1": 4.42, "-2": 7.05}, "formation_energy_with_fermi_level_in_mid_gap_eV": 1.71, "growth_for_these_energies": {"favours_the_defect": "most", "chemical_potentials_from_elements_at_0_K_eV": {"O": -1.1}, "in_equilibrium_with": ["O₂ gas at 1000 K and 1 bar"]}, "opposite_growth": {"chemical_potentials_from_elements_at_0_K_eV": {"O": -3.77}, "in_equilibrium_with": ["solid SrGa₄ from the Materials Project", "solid Sr₂Ga₂O₅ from the Materials Project"], "adds_to_formation_energy_eV": 2.67}, "unpaired_electrons": {"+1": 1, "0": 0, "-2": 0}, "capture_of_a_carrier": {"charge_before": -2, "captures": "hole", "zero_phonon_line_eV": 2.63, "relaxation_energy_eV": null, "mean_phonon_energy_meV": null, "huang_rhys_factor": null, "classical_barrier_to_nonradiative_capture_eV": null, "emission_peak_if_radiative_eV": null, "emission_width_at_300_K_eV": null}}, "structure": {"cell": {"a": 6.752, "b": 8.037, "c": 9.721, "alpha": 85.1, "beta": 72.56, "gamma": 74.36}, "sites": [["Sr", "2i", 0.0587, 0.0521, 0.1889], ["Sr", "2i", 0.1855, 0.5684, 0.177], ["Sr", "2i", 0.3132, 0.2148, 0.4605], ["Ga", "2i", 0.2511, 0.7496, 0.4434], ["Ga", "2i", 0.3355, 0.5515, 0.7336], ["Ga", "2i", 0.3906, 0.1709, 0.8006], ["Ga", "2i", 0.4388, 0.8055, 0.919], ["O", "2i", 0.0195, 0.8168, 0.3761], ["O", "2i", 0.206, 0.3734, 0.7632], ["O", "2i", 0.2171, 0.7409, 0.6383], ["O", "2i", 0.2425, 0.0155, 0.8984], ["O", "2i", 0.292, 0.2423, 0.2027], ["O", "2i", 0.3016, 0.6359, 0.9123], ["O", "2i", 0.377, 0.5223, 0.371], ["O", "2i", 0.4104, 0.801, 0.1143], ["O", "2i", 0.4368, 0.8973, 0.3849]], "relaxed_in": "r²SCAN", "starting_structure": "a calculated one from the Materials Project"}, "ground_state": {"method": "r²SCAN", "program": "our DFT code", "energy_above_hull_meV_per_atom": 0, "magnetic_order": "none"}, "notes_on_the_results": {"notes": ["Aligned by the mean electrostatic potential, HSE06's valence-band top lies 0.77 eV below r²SCAN's, and its conduction-band bottom 0.33 eV above r²SCAN's, whose gap is 3.53 eV with the supercell's settings. Unless it is said below, a deep level stays put while those edges move, so its depth changes by that edge's shift.", "The formation energies and levels are from single points in our DFT code with r²SCAN, at the same k-point, on the structures that VASP relaxed: the perfect cell's and the defect's at charges of +2, +1, 0, −1 and −2. The elements' energies are our DFT code's too, as the chemical potentials are. The structures, the spins, the orbitals that decide which states count and the relaxation that follows a capture are VASP's. So are r²SCAN's own gap and band edges above, and the energy by which the perfect crystal traps a carrier, which therefore compares only roughly with the energies here.", "With r²SCAN, VASP also ran the states that are stable or nearly so in a larger supercell, of 256 atoms whose images lie 15.7 Å apart, but not every run there finished and came to rest. So they all keep the first cell's energies.", "The level (0/−2) takes more than one electron at once, but there the charge −1 lies 0.04 eV higher, so near that a negative U isn't shown.", "At a charge of −2, it has 2 Ga at 1.99 to 2.04 Å and 2 Sr at 2.57 to 2.64 Å, and 2 O atoms have moved 0.6 to 0.8 Å away from it. At a charge of 0, it has 1 O at 1.52 Å, and one O atom has moved 0.8 Å away from it. At a charge of +1, with one unpaired electron and 82% of the atoms' spin on two O, it has 1 O at 1.39 Å.", "At a charge of +2 it or the atoms near it can rearrange, but the best such structure that was found misses being stable by 0.02 eV where it comes nearest: it has 1 O at 1.39 Å.", "From its element at 0 K, whatever else that would form, it costs 1.10 eV less.", "At a charge of −2 the defect can capture a hole from the valence-band top, which frees 2.63 eV. The energy that the atoms then give to phonons is uncertain, since before they move the captured carrier may lie partly in a band, so it isn't given, and nor is what follows from it. Any error in HSE06's gap passes into these energies. This capture is at the level (−1/−2), 2.63 eV above the valence-band top and 2.01 eV below the conduction-band bottom. That isn't among the levels above, since the state at a charge of −1 misses being stable by 0.04 eV where it comes nearest. In that state, with one unpaired electron and 93% of the atoms' spin on two O, it has 1 Ga at 2.04 Å, 1 O at 2.37 Å and 2 Sr at 2.44 to 2.67 Å. The hole is taken from its band's edge, though by this method it first traps itself in this crystal, by 1.07 eV, which would lower the zero-phonon line by as much.", "At a charge of −2 at least one starting structure didn't settle, or rearranged the whole cell, and is left out.", "O₂ is taken as no richer than at 1000 K and 1 bar, and all else is at 0 K. With the Fermi level less than 1.11 eV below the conduction-band bottom its energy is below zero, so it would form until it had pushed the Fermi level back.", "By this method, the last hole at a charge of +1 is bound hardly more deeply, if at all, than one that traps itself in the perfect crystal, which gains 1.07 eV with its self-interaction avoided. So it may belong or pass to the host, and that charge may not be stable. Each charge's spin was chosen at a k-point that splits degenerate levels, and in PBEsol unless another came close there, so a higher one may be the true one. Only its likeliest places were calculated, so a lower one may have been missed. Only the nearest neighbours are listed, so longer bonds may be left out. HSE06 often makes so wide a gap too narrow, by a few tenths of an eV or, in the widest, by over 2 eV, so levels may lie further from one edge or both than is given, and one just inside the true gap may be missed. The edges' error also passes into the formation energies of charged states, and of those with a shallow or localised carrier."]}, "run_times": {"this_property": ["Our DFT code, r²SCAN single point (32 atoms, 24 k-points): 13 s on 4 vCPUs (Intel Xeon 6975P-C).", "Our DFT code, HSE06 single point with band energies (32 atoms, 12 k-points, bands at 7 k-points): 5.2 min on 16 vCPUs (AMD EPYC).", "Our DFT code, r²SCAN single point with band energies (32 atoms, 60 k-points, bands at 4 k-points): 36 s on 4 vCPUs (AMD EPYC 9R45).", "Our DFT code, r²SCAN DFPT Γ-point phonons, permittivity and Born charges with their ground state (32 atoms, 24 k-points, further k-points of its own for the field's response): 2.4 min on 16 vCPUs (AMD EPYC).", "pydefect, finite-size charge corrections, 66 runs: 1 to 3 s each on 4 vCPUs (AMD EPYC), summing to 2.8 min.", "Our DFT code, r²SCAN single point, 6 runs (1 k-point): from 46 s (96 atoms) to 3.5 min (97 atoms, spin-polarised, charged cell) on 4 vCPUs (Intel Xeon), summing to 12 min.", "Its runs, timed or not, include those on the perfect crystal, and any on an element, but not those behind its hull of competing phases."]}}